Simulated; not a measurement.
{"formula": "C27H41NO8S", "space_group": "P1", "property": "Bader charges", "method": {"name": "r²SCAN+rVV10, with Bader's analysis of the density", "program": "our DFT code", "known_error": "In our tests on over 100 crystals, our DFT code's and VASP's mean charges of an element differed by 0.01 e in the median, and by about 0.3 e at most, in perchlorates, where our DFT code's match a calculation with all the electrons."}, "notes": ["Sites are numbered by element in the order of the structure's list, and are given only where an element's atoms differ by 0.05 e or more.", "A Bader charge is not an oxidation state: in a salt it's usually smaller, and in an alloy it also counts how the atoms share the space.", "Our own script averages the atoms' charges, and gives any maximum of the density on a bond between two like atoms of a non-metal or metalloid to those atoms.", "The remaining notes are on the crystal's structure and ground state.", "In a crystal of molecules, the gap in r²SCAN+rVV10 was typically 35 to 45% narrower than by G₀W₀ in our tests."], "caution": "The crystal's structure or ground state is in some doubt; see the notes after the results.", "structure": {"cell": {"a": 5.961, "b": 9.18, "c": 13.043, "alpha": 90.05, "beta": 98.72, "gamma": 108.33}, "sites": [["C", "1a", 0, 0, 0], ["C", "1a", 0.0226, 0.513, 0.9809], ["C", "1a", 0.1118, 0.4627, 0.0858], ["C", "1a", 0.1404, 0.3085, 0.5278], ["C", "1a", 0.1955, 0.668, 0.9591], ["C", "1a", 0.1484, 0.3711, 0.3475], ["C", "1a", 0.2237, 0.2417, 0.6217], ["C", "1a", 0.2304, 0.305, 0.4349], ["C", "1a", 0.254, 0.0952, 0.046], ["C", "1a", 0.325, 0.1304, 0.6265], ["C", "1a", 0.402, 0.067, 0.726], ["C", "1a", 0.3941, 0.6659, 0.7101], ["C", "1a", 0.5179, 0.236, 0.1898], ["C", "1a", 0.5427, 0.7171, 0.3028], ["C", "1a", 0.6335, 0.0287, 0.7288], ["C", "1a", 0.6142, 0.9808, 0.3793], ["C", "1a", 0.6377, 0.7787, 0.7013], ["C", "1a", 0.7065, 0.9617, 0.832], ["C", "1a", 0.7169, 0.8785, 0.3225], ["C", "1a", 0.7683, 0.519, 0.9723], ["C", "1a", 0.7812, 0.7085, 0.6428], ["C", "1a", 0.8506, 0.9086, 0.1528], ["C", "1a", 0.8869, 0.4489, 0.4431], ["C", "1a", 0.9226, 0.0729, 0.9006], ["C", "1a", 0.9615, 0.8841, 0.3792], ["C", "1a", 0.9669, 0.3816, 0.5304], ["C", "1a", 0.9777, 0.4445, 0.3514], ["H", "1a", -0.0066, 0.3528, 0.1053], ["H", "1a", 0.0722, 0.0982, 0.857], ["H", "1a", 0.0312, 0.8021, 0.3455], ["H", "1a", 0.087, 0.9998, 0.3785], ["H", "1a", 0.1241, 0.714, 0.8889], ["H", "1a", 0.1244, 0.5506, 0.1448], ["H", "1a", 0.2217, 0.7485, 0.025], ["H", "1a", 0.194, 0.2873, 0.6937], ["H", "1a", 0.2207, 0.3683, 0.2764], ["H", "1a", 0.2907, 0.4529, 0.0878], ["H", "1a", 0.2624, 0.9614, 0.7406], ["H", "1a", 0.3704, 0.659, 0.9504], ["H", "1a", 0.295, 0.7169, 0.7548], ["H", "1a", 0.2896, 0.6316, 0.6329], ["H", "1a", 0.3701, 0.253, 0.4326], ["H", "1a", 0.3497, 0.0785, 0.5558], ["H", "1a", 0.4263, 0.1493, 0.7908], ["H", "1a", 0.3708, 0.7203, 0.2617], ["H", "1a", 0.4445, 0.9823, 0.3349], ["H", "1a", 0.4139, 0.5633, 0.7474], ["H", "1a", 0.5099, 0.2546, 0.2711], ["H", "1a", 0.5665, 0.3449, 0.1521], ["H", "1a", 0.5122, 0.6654, 0.3769], ["H", "1a", 0.5545, 0.9243, 0.875], ["H", "1a", 0.5837, 0.9369, 0.4555], ["H", "1a", 0.6447, 0.1752, 0.1819], ["H", "1a", 0.611, 0.645, 0.2578], ["H", "1a", 0.6405, 0.408, 0.9846], ["H", "1a", 0.7106, 0.5557, 0.8961], ["H", "1a", 0.7388, 0.0978, 0.3908], ["H", "1a", 0.6789, 0.6656, 0.5661], ["H", "1a", 0.7759, 0.1316, 0.7136], ["H", "1a", 0.7657, 0.6025, 0.0317], ["H", "1a", 0.7292, 0.2068, 0.9526], ["H", "1a", 0.7539, 0.5057, 0.4467], ["H", "1a", 0.8157, 0.6124, 0.6841], ["H", "1a", 0.898, 0.3863, 0.6024], ["H", "1a", 0.9503, 0.7947, 0.634], ["H", "1a", 0.919, 0.5001, 0.2839], ["H", "1a", 0.9462, 0.8586, 0.46], ["H", "1a", 1.0004, 0.8844, 0.9806], ["O", "1a", 0.2789, 0.143, 0.1441], ["O", "1a", 0.4143, 0.1241, 0.9946], ["O", "1a", 0.6125, 0.9126, 0.6515], ["O", "1a", 0.7367, 0.9507, 0.2205], ["O", "1a", 0.7735, 0.8345, 0.8018], ["O", "1a", 0.8358, 0.9954, 0.0696], ["O", "1a", 0.8935, 0.414, 0.7819], ["O", "1a", 0.9502, 0.8119, 0.1595], ["N", "1a", 0.8853, 0.216, 0.9265], ["S", "1a", 0.0339, 0.3774, 0.8771]], "relaxed_in": "r²SCAN+rVV10", "starting_structure": "a measured one from the Crystallography Open Database"}, "values": {"mean_charges_e": {"C": 0.26, "H": 0.05, "O": -1.19, "N": -1.39, "S": 1.76}, "charges_of_unlike_sites_e": {"C1": 0.49, "C2": -0.04, "C3": -0.02, "C4": -0.01, "C5": -0.04, "C6": -0.04, "C7": -0.04, "C8": -0.05, "C9": 1.67, "C10": -0.05, "C11": 0.02, "C12": -0.02, "C13": 0.4, "C14": -0.02, "C15": 0.5, "C16": -0.02, "C17": 0.98, "C18": 0.5, "C19": 0.42, "C20": -0.04, "C21": -0.02, "C22": 2.33, "C23": -0.05, "C24": 0.43, "C25": -0.02, "C26": -0.05, "C27": -0.05, "H1": 0.03, "H2": 0.07, "H3": 0.04, "H4": 0.02, "H5": 0.03, "H6": 0.03, "H7": 0.03, "H8": 0.04, "H9": 0.04, "H10": 0.0, "H11": 0.02, "H12": 0.02, "H13": 0.01, "H14": 0.03, "H15": 0.04, "H16": 0.04, "H17": 0.03, "H18": 0.03, "H19": 0.01, "H20": 0.02, "H21": 0.06, "H22": 0.04, "H23": 0.03, "H24": 0.03, "H25": 0.05, "H26": 0.11, "H27": 0.02, "H28": 0.01, "H29": 0.05, "H30": 0.03, "H31": 0.01, "H32": 0.05, "H33": 0.04, "H34": 0.48, "H35": 0.04, "H36": 0.08, "H37": 0.1, "H38": 0.02, "H39": 0.03, "H40": 0.03, "H41": 0.11, "O1": -1.15, "O2": -1.25, "O3": -1.11, "O4": -1.15, "O5": -1.11, "O6": -1.14, "O7": -1.35, "O8": -1.26}, "mean_basin_volumes_Å3": {"C": 8.8, "H": 6.5, "O": 15.5, "N": 12.1, "S": 15.3}}, "ground_state": {"method": "r²SCAN+rVV10", "program": "our DFT code", "energy_above_hull_meV_per_atom": 164, "magnetic_order": "none"}, "notes_on_the_results": {"notes": ["The remaining notes are on the crystal's structure and ground state.", "The crystal's relaxation moved far from the starting structure.", "Its volume ends 9% smaller than in the measured structure from which it began. The calculation leaves out thermal and zero-point expansion."]}, "run_times": {"this_property": ["Our DFT code, r²SCAN+rVV10 single point with Bader charges (78 atoms, 72 k-points): 88 s on 16 vCPUs (Intel Xeon)."]}}